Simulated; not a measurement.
{"formula": "C14H6Ag2N2O10U", "space_group": "P-1", "property": "band gap", "method": {"name": "HSE06, without phonons or spin–orbit coupling, but for the values that name the coupling", "program": "dft", "known_error": ""}, "notes": ["The change that spin–orbit coupling makes to the gap is from HSE06 made self-consistent with it.", "HSE06's band edges weren't searched for again with the coupling, so its gap with that may really be narrower.", "Coordinates of k are in the reciprocal axes of the conventional cell."], "caution": "The crystal's structure or ground state is in some doubt; see the notes after the results.", "values": {"band_gap_eV": 3.49, "gap_type": "indirect, but nearly direct", "valence_top_at": "zone-boundary point k = (0.5, 0.5, 0)", "conduction_bottom_at": "zone-boundary point k = (0, 0.5, 0.5)", "least_direct_gap_eV": 3.51, "least_direct_gap_at": "zone-boundary point k = (0.5, 0.5, 0)", "band_gap_with_spin_orbit_eV": 3.27, "least_direct_gap_with_spin_orbit_eV": 3.28}, "structure": {"cell": {"a": 8.402, "b": 9.216, "c": 11.75, "alpha": 72.8, "beta": 69.38, "gamma": 67.28}, "sites": [["Ag", "2i", 0.014, 0.3681, 0.2163], ["Ag", "2i", 0.1165, 0.1046, 0.4147], ["U", "2i", 0.3769, 0.2286, 0.6783], ["C", "2i", 0.0378, 0.2907, 0.943], ["C", "2i", 0.0871, 0.0336, 0.1001], ["C", "2i", 0.1444, 0.5619, 0.5079], ["C", "2i", 0.1425, 0.1219, 0.9841], ["C", "2i", 0.2031, 0.8853, 0.1364], ["C", "2i", 0.2618, 0.5035, 0.2899], ["C", "2i", 0.2751, 0.4696, 0.41], ["C", "2i", 0.2872, 0.8152, 0.5908], ["C", "2i", 0.3695, 0.8301, 0.0546], ["C", "2i", 0.4101, 0.1199, 0.152], ["C", "2i", 0.4097, 0.4333, 0.2007], ["C", "2i", 0.4116, 0.9249, 0.9393], ["C", "2i", 0.4351, 0.6676, 0.7657], ["C", "2i", 0.44, 0.7047, 0.6414], ["O", "2i", 0.0265, 0.6868, 0.4794], ["O", "2i", 0.093, 0.6339, 0.9844], ["O", "2i", 0.1019, 0.3466, 0.8286], ["O", "2i", 0.1324, 0.8517, 0.6602], ["O", "2i", 0.1736, 0.5056, 0.6144], ["O", "2i", 0.2734, 0.1203, 0.641], ["O", "2i", 0.2894, 0.2372, 0.1175], ["O", "2i", 0.329, 0.8635, 0.4739], ["O", "2i", 0.397, 0.0307, 0.2587], ["O", "2i", 0.4835, 0.3313, 0.7183], ["N", "2i", 0.2996, 0.0675, 0.9036], ["N", "2i", 0.4168, 0.3602, 0.445], ["H", "2i", 0.0409, 0.916, 0.8377], ["H", "2i", 0.1392, 0.5863, 0.2681], ["H", "2i", 0.166, 0.8178, 0.2289], ["H", "2i", 0.3122, 0.7152, 0.8336], ["H", "2i", 0.4035, 0.4594, 0.1059], ["H", "2i", 0.4692, 0.7189, 0.0795]], "relaxed_in": "r²SCAN+rVV10", "starting_structure": "a measured one from the Crystallography Open Database"}, "ground_state": {"method": "r²SCAN+rVV10", "program": "dft", "energy_above_hull_meV_per_atom": 204, "band_gap_eV": 1.74, "band_gap_with_spin_orbit_eV": 1.51, "magnetic_order": "none"}, "notes_on_the_results": {"notes": ["A uranyl group also absorbs light from about 2.5 eV (Skrodzki et al., 2018, Sci. Rep. 8, 11629), by an excitation within the group, which a band gap leaves out.", "The remaining notes are on the crystal's structure and ground state.", "The ground state's band edges weren't searched for again with spin–orbit coupling, so its gap with that may be too wide."]}, "run_times": {"this_property": ["HSE06 single point with band energies, 2 runs (70 atoms): 4.8 min (8 k-points, bands at 2 k-points) and 7.8 min (12 k-points, bands at 6 k-points) on 32 vCPUs (AMD EPYC).", "HSE06+SOC single point with band energies (70 atoms, 8 k-points, bands at 2 k-points): 38 min on 32 vCPUs (Intel Xeon).", "Together these used 27 vCPU-hours."]}}